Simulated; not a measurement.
{"formula": "UMn4Al8", "space_group": "I4/mmm", "property": "plasma frequency and Fermi velocity", "method": {"name": "r²SCAN", "program": "The DFT code and BoltzTraP2 26.3.1", "known_error": "In our tests on 28 metals, its plasma frequencies missed the measured ones by 13% in the median and were mostly too high, most of all in the magnets Fe and FeSn, at 1.7 and 2.6 times the measured."}, "notes": ["BoltzTraP2 interpolated the bands from 714 irreducible k-points. The sums over the Fermi surface are at 300 K, without spin–orbit coupling. The plasma frequency is Drude's, unscreened. All electrons are taken to have one mean free path λ, which isn't calculated. Correlations that make electrons heavier are left out.", "In reality an actinide's 5f bands are much changed by spin–orbit coupling and by correlation, which are left out, so these figures are only a rough guide wherever those bands reach the Fermi level.", "These are the figures of the magnetic order that is given, and can change much with that order.", "The remaining notes are on the crystal's structure and ground state.", "A partly filled 5f shell has several states in r²SCAN, and a calculation can end in one that is up to 0.1 eV per atom above the lowest, with another gap and another ranking of the magnetic orders. In our tests, r²SCAN's volumes for metals with moments on uranium ran from 4% too small to 7% too large.", "DFT can miss strong correlation in the 5f bands of uranium, so the real states at the Fermi level may be quite different.", "r²SCAN can give a metal moments that are too large, or that the real one lacks, and can choose the wrong order."], "caution": "The crystal's structure or ground state is in some doubt; see the notes after the results.", "values": {"plasma_frequency_eV": 3.54, "rms_fermi_velocity_1e5_m_per_s": 4.23, "resistivity_times_mean_free_path_1e-16_ohm_m2": 18.8, "lowest_plasma_frequency_eV": 3.19, "highest_plasma_frequency_eV": 3.7, "resistivity_times_mean_free_path_along_best_axis_1e-16_ohm_m2": 18.2, "resistivity_times_mean_free_path_along_worst_axis_1e-16_ohm_m2": 20.2, "spin_polarisation_of_current_percent": 34}, "structure": {"cell": {"a": 8.833, "c": 5.192}, "sites": [["U", "2a", 0, 0, 0], ["Mn", "8f", 0.25, 0.25, 0.25], ["Al", "8i", 0.3432, 0, 0], ["Al", "8j", 0.2753, 0.5, 0]], "relaxed_in": "r²SCAN", "starting_structure": "a measured one from the Crystallography Open Database"}, "ground_state": {"method": "r²SCAN", "program": "dft", "energy_above_hull_meV_per_atom": 0, "magnetic_order": "ferrimagnetic"}, "notes_on_the_results": {"notes": ["The plasma frequency is 3.70 eV in the ab plane and 3.19 along c, with a root mean square of 3.54.", "The resistivity times λ is 18.2 × 10⁻¹⁶ Ω m² in the ab plane and 20.2 along c, with a harmonic mean of 18.8.", "The mean plasma frequency is 2.90 eV for the majority spin and 2.04 eV for the minority spin, which add in squares. In these sums the two spins have 0.14 and 0.28 states per eV and atom, with root-mean-square velocities of 6.02 and 2.97 × 10⁵ m/s. With one relaxation time, the current's spin polarisation is 34%, in favour of the majority spin.", "The remaining notes are on the crystal's structure and ground state.", "The ground state's moments on uranium are the spins alone, without the orbital moments that spin–orbit coupling brings. The real moments on uranium, and their order, may be quite different, and in many such metals they vanish."]}, "run_times": {"this_property": ["r²SCAN single point with band energies, 6 runs (13 atoms, 500 k-points, spin-polarised): from 86 s (bands at 265 k-points) to 4.9 min (bands at 46 k-points) on 4 vCPUs, summing to 17 min.", "r²SCAN single point with band energies, 2 runs (13 atoms, 500 k-points, bands at 320 k-points, spin-polarised): 36 to 80 s each on 16 vCPUs.", "BoltzTraP2, band interpolation and Boltzmann transport, 4 runs (13 atoms): from 5 s (14 bands, 46 irreducible k-points) to 11 s (15 bands, 714 irreducible k-points) on 4 vCPUs (AMD EPYC), summing to 28 s.", "Together these used 1.7 vCPU-hours."]}}